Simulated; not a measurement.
{"formula": "Sr2Pt3O8", "space_group": "C2/m", "property": "relaxed structure and formation energy", "method": {"name": "r²SCAN", "program": "our DFT code", "known_error": "On oxides and halides in our tests, it missed measured formation enthalpies by 0.07 eV per atom and volumes by 1% on average. Its competing phases and elements may have used any of our builds. Put on one zero, their energies agreed within 0.13 meV per atom in nine of ten, but about one magnetic run in fifty ended in another state."}, "notes": ["A learned potential took the relaxation's first steps, and DFT finished it. No distortion of lower symmetry was looked for, except any that an order of spins or orbitals brings, so the crystal may be unstable against one.", "The values with spin–orbit coupling rest on a further run, with no atom moved. All the others leave it out. In our tests on six compounds, our DFT code and VASP differed by 0.01 eV per atom on average in the coupling's effect on the formation energy.", "The hull is built from a list of measured and predicted phases of these elements, in the same method. Most of those were relaxed by a learned potential and then loosely by DFT, which in a few left the potential's cell as it was.", "In our tests the cohesive energies of 22 transition metals missed by 0.4 eV per atom on average, and a compound carries its elements' errors in proportion.", "A label such as Pt1 counts that element's sites, in the structure's order.", "The formation energy is relative to fcc Sr (ferromagnetic in r²SCAN, unlike the real metal; the moments lower that metal by about 8 meV per Sr atom), fcc Pt and O₂ molecules.", "In our tests on compounds of Rh, Ir, Pd, Pt or Au with oxygen or a halogen, the gap in r²SCAN was typically 30 to 50% narrower than HSE06's, which may itself be too wide."], "caution": "Some of these results are doubtful; see the notes after them.", "structure": {"cell": {"a": 11.575, "b": 6.306, "c": 5.37, "beta": 110.24}, "sites": [["Sr", "4i", 0.2802, 0, 0.8361], ["Pt", "2a", 0, 0, 0], ["Pt", "4h", 0, 0.2529, 0.5], ["O", "4i", 0.091, 0, 0.4016], ["O", "4i", 0.4031, 0, 0.5545], ["O", "8j", 0.1007, 0.2217, 0.8909]], "relaxed_in": "r²SCAN", "before_relaxation": {"source": "a calculated one from the Alexandria database", "space_group": "C2/m", "cell": {"a": 11.634, "b": 6.408, "c": 5.45, "beta": 110.35}, "sites": [["Sr", "4i", 0.2822, 0, 0.8392], ["Pt", "2a", 0, 0, 0], ["Pt", "4h", 0, 0.2525, 0.5], ["O", "4i", 0.0911, 0, 0.402], ["O", "4i", 0.4028, 0, 0.5544], ["O", "8j", 0.1018, 0.2202, 0.8907]]}}, "values": {"formation_energy_eV_per_atom": -1.494, "energy_above_hull_meV_per_atom": 0, "cohesive_energy_eV_per_atom": 4.83, "band_gap_eV": 1.45, "gap_is_direct": false, "least_direct_gap_eV": 1.53, "density_g_per_cm3": 8.02, "volume_Å3_per_atom": 14.14, "magnetic_order": "none", "formation_energy_with_spin_orbit_eV_per_atom": -1.516, "band_gap_with_spin_orbit_eV": 1.5, "least_direct_gap_with_spin_orbit_eV": 1.57, "dimensions_of_bonding": 3, "is_polar": false, "nearest_neighbours_Å": {"Pt–O": 2.0, "Sr–O": 2.39}, "neighbours": {"Sr": "6 O at 2.39 to 2.60 Å [SrO₆ trigonal prism]", "Pt1": "6 O (4 at 2.03 and 2 at 2.05 Å) [PtO₆ octahedron, angles 80 to 100°]", "Pt2": "6 O (2 at 2.00, 2 at 2.03 and 2 at 2.08 Å) [PtO₆ octahedron, angles 78 to 102°]", "O1": "3 Pt (1 at 2.05 and 2 at 2.08 Å) and 1 Sr at 2.59 Å", "O2": "2 Pt at 2.00 Å (102° apart) and 1 Sr at 2.41 Å", "O3": "2 Pt at 2.03 Å (101° apart) and 2 Sr at 2.39 and 2.60 Å"}, "shortest_distances_of_other_pairs_Å": {"Pt–Pt": 3.12, "Sr–Pt": 3.5, "Sr–Sr": 3.79}, "lowest_mixture_of_other_formulas": [{"formula": "Sr2Pt3O9", "space_group": "I23", "share_of_atoms": 0.538, "formation_energy_eV_per_atom": -1.404, "structure_is_by_analogy": true}, {"formula": "SrPt2O4", "space_group": "P-1", "share_of_atoms": 0.269, "formation_energy_eV_per_atom": -1.447, "structure_is_by_analogy": true}, {"formula": "SrPtO3", "space_group": "Cmcm", "share_of_atoms": 0.192, "formation_energy_eV_per_atom": -1.721, "structure_is_by_analogy": true}], "energy_above_that_mixture_meV_per_atom": -18}, "notes_on_the_results": {"notes": ["Through its 6 O, Sr shares edges with 2 Sr and 3 Pt, and corners with 7 Pt. Through its 6 O, Pt1 shares edges with 2 Sr and 4 Pt, and corners with 6 Sr. Through its 6 O, Pt2 shares edges with 2 Sr and 4 Pt, and corners with 4 Sr.", "Another structure of this formula, one built by analogy with a form of Ca₂Pt₃O₈, in space group R-3m, lies 3 meV per atom above the crystal, which counts as a tie, and has nearly the same volume.", "The relaxed crystal is itself among the listed phases, one from Alexandria.", "No moments survive from a start with parallel spins.", "The band gap is indirect, from the zone-boundary point k = (0, 0, 0.5) to a point near k = (0, 0.38, 0.5). The least direct gap lies at a point near k = (0, 0.33, 0.5). Here k is in the reciprocal axes of the conventional cell."]}, "run_times": {"relaxation_and_ground_state": ["The learned potential PET-MAD, first guess at the structure, which DFT may not use (13 atoms): 14 s on 4 vCPUs (AMD EPYC).", "Our DFT code, r²SCAN single point, 3 runs (13 atoms): from 8 s (32 k-points) to 24 s (216 k-points) on 4 vCPUs (AMD EPYC), summing to 53 s.", "Our DFT code, r²SCAN relaxation (13 atoms, 48 k-points, 6 steps): 16 s on 4 vCPUs (AMD EPYC).", "Our DFT code, r²SCAN single point with band energies (13 atoms, 60 k-points, bands at 111 k-points): 11 s on 16 vCPUs (AMD EPYC).", "Our DFT code, r²SCAN single point with band energies (13 atoms, 60 k-points, bands at 43 k-points): 16 s on 4 vCPUs (AMD EPYC).", "Our DFT code, r²SCAN+SOC single point with band energies (13 atoms, 32 k-points, bands at 14 k-points): 9 s on 16 vCPUs (AMD EPYC).", "Together these used 12 vCPU-minutes."]}}